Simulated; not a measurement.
{"material": "amorphous Hf₀.₆Ga₀.₄O₁.₅₄N₀.₁₇ on GaN", "family": "amorphous insulators on GaN and silicon carbide", "design": {"channel": "GaN", "host": "Hf", "guest": "Ga", "share": 0.4, "nitrogen": 0.1}, "what": "one periodic stack of amorphous Hf₀.₆Ga₀.₄O₁.₅₄N₀.₁₇ and GaN(0001), with two interfaces", "formula": "Ga136Hf24H18N128O69", "method": "Quenched from the melt with the learned potential PET-MAD, and partly relaxed in r²SCAN with the channel's inner planes held. The barriers use this stack's line-up, HSE06 edges for the channel, and dielectric-dependent PBE0 edges for the vibrating glass. The channel is two mirrored halves, whose backs are capped with hydrogen and face each other across a gap.", "check_against_measurements": {"summary": "Barriers for holes were compared with 18 photoemission values from three groups, mostly of simple oxides on GaN. A change of insulator within one group's values was 0.63 eV off, against 1.03 eV for predicting no change, but among the metal oxides alone it was hardly better than predicting no change. Barriers for electrons failed the same check (1.6 eV off, no better than no change), and oxynitrides, the interface's own dipole and the other properties are unchecked.", "properties": {"barrier for holes": {"bar": "missed, with an error in a change of 0.63 eV, where 0.5 was allowed and predicting no change gives 1.03", "least_change_taken_as_resolved": "0.65 eV"}}, "failed": {"barrier for electrons": "an error in a change of 1.63 eV, against a bar of 0.50 and 1.60 for predicting no change"}}, "known_limit": "Against 12 measured cases on GaN and SiC, ten of this method's conduction edges were within about 0.8 eV, as often high as low. MgO's was about 3 eV too low, and that of an oxide of Al and Ti 1.5 eV too high. So a change in the barrier for electrons between insulators was no better than predicting none.", "caveats": ["By our own rule, a cell is partly crystallised if its cations' strongest Bragg peak is over half a perfect crystal's. Glassy ones have 0.15 to 0.4 of it, and some lie between.", "The hybrid's gaps of these glasses can miss those of real films by about 2 eV either way. Silica's is 9.9 eV against a measured 8.9 (Afanas'ev and Stesmans, 2000), and MgO's barriers on GaN are 2.3 eV for holes and 0.1 for electrons, against a measured 1.2 and 2.8 (Supardan and colleagues, 2019)."], "against_photoemission": "This very pair wasn't compared. In the check's HfO₂ on GaN, the barrier for holes is 0.31 eV above the median of 2 series of measurements (whose values span 1.3 eV). Nitrogen moves the valence edge, and this design may miss by another amount.", "quench_ps": 13.8, "partly_crystallised": false, "strongest_bragg_peak_of_the_cations": 0.244, "barriers_ev": {"electrons": 1.045, "holes": 0.842}, "r2scan_gap_at_one_k_point_ev": 2.283, "largest_force_left_ev_angstrom": 0.062, "structure_from_learned_potential": {"lattice_angstrom": [[9.567, 5.524, 0.0], [-9.567, 5.524, 0.0], [0.0, 0.0, 44.256]], "sites_fractional": [["Ga", 0.9986, 0.4987, 0.6318], ["Ga", 0.1654, 0.8331, 0.6355], ["Ga", 0.9987, 0.9985, 0.633], ["Ga", 0.166, 0.3328, 0.6352], ["Ga", 0.3316, 0.6654, 0.6344], ["Ga", 0.3342, 0.1707, 0.6344], ["Ga", 0.5039, 0.5026, 0.6318], ["Ga", 0.6657, 0.8315, 0.6322], ["Ga", 0.4986, 0.9971, 0.6341], ["Ga", 0.664, 0.333, 0.6327], ["Ga", 0.8315, 0.6682, 0.6338], ["Ga", 0.8309, 0.1633, 0.6329], ["N", 0.166, 0.6675, 0.6197], ["N", 0.3314, 0.0012, 0.6207], ["N", 0.1662, 0.1679, 0.6198], ["N", 0.3325, 0.4993, 0.6203], ["N", 0.4971, 0.8297, 0.6191], ["N", 0.4994, 0.333, 0.6185], ["N", 0.668, 0.6683, 0.6175], ["N", 0.8329, 0.9994, 0.6189], ["N", 0.6641, 0.1649, 0.6194], ["N", 0.8319, 0.5003, 0.6194], ["N", 0.0021, 0.8335, 0.6194], ["N", 0.9993, 0.3303, 0.6192], ["Ga", 0.1671, 0.6676, 0.5754], ["Ga", 0.3327, 0.0002, 0.576], ["Ga", 0.1669, 0.1672, 0.5756], ["Ga", 0.3329, 0.4999, 0.5756], ["Ga", 0.4994, 0.8326, 0.5752], ["Ga", 0.4997, 0.3329, 0.5748], ["Ga", 0.6673, 0.6671, 0.5744], ["Ga", 0.8335, 0.9999, 0.5749], ["Ga", 0.6661, 0.1661, 0.5753], ["Ga", 0.8329, 0.5004, 0.5752], ["Ga", 0.0007, 0.8333, 0.5754], ["Ga", 0.0002, 0.3325, 0.5752], ["N", 0.0, 0.5, 0.5608], ["N", 0.1667, 0.8333, 0.5608], ["N", 0.0, 0.0, 0.5608], ["N", 0.1667, 0.3333, 0.5608], ["N", 0.3333, 0.6667, 0.5608], ["N", 0.3333, 0.1667, 0.5608], ["N", 0.5, 0.5, 0.5608], ["N", 0.6667, 0.8333, 0.5608], ["N", 0.5, 0.0, 0.5608], ["N", 0.6667, 0.3333, 0.5608], ["N", 0.8333, 0.6667, 0.5608], ["N", 0.8333, 0.1667, 0.5608], ["Ga", 0.0, 0.5, 0.5166], ["Ga", 0.1667, 0.8333, 0.5166], ["Ga", 0.0, 0.0, 0.5166], ["Ga", 0.1667, 0.3333, 0.5166], ["Ga", 0.3333, 0.6667, 0.5166], ["Ga", 0.3333, 0.1667, 0.5166], ["Ga", 0.5, 0.5, 0.5166], ["Ga", 0.6667, 0.8333, 0.5166], ["Ga", 0.5, 0.0, 0.5166], ["Ga", 0.6667, 0.3333, 0.5166], ["Ga", 0.8333, 0.6667, 0.5166], ["Ga", 0.8333, 0.1667, 0.5166], ["N", 0.1667, 0.6667, 0.5021], ["N", 0.3333, 1.0, 0.5021], ["N", 0.1667, 0.1667, 0.5021], ["N", 0.3333, 0.5, 0.5021], ["N", 0.5, 0.8333, 0.5021], ["N", 0.5, 0.3333, 0.5021], ["N", 0.6667, 0.6667, 0.5021], ["N", 0.8333, 1.0, 0.5021], ["N", 0.6667, 0.1667, 0.5021], ["N", 0.8333, 0.5, 0.5021], ["N", 0.0, 0.8333, 0.5021], ["N", 1.0, 0.3333, 0.5021], ["Ga", 0.1667, 0.6667, 0.4579], ["Ga", 0.3333, 1.0, 0.4579], ["Ga", 0.1667, 0.1667, 0.4579], ["Ga", 0.3333, 0.5, 0.4579], ["Ga", 0.5, 0.8333, 0.4579], ["Ga", 0.5, 0.3333, 0.4579], ["Ga", 0.6667, 0.6667, 0.4579], ["Ga", 0.8333, 1.0, 0.4579], ["Ga", 0.6667, 0.1667, 0.4579], ["Ga", 0.8333, 0.5, 0.4579], ["Ga", 0.0, 0.8333, 0.4579], ["Ga", 1.0, 0.3333, 0.4579], ["N", 0.0, 0.5, 0.4435], ["N", 0.1667, 0.8333, 0.4435], ["N", 0.0, 0.0, 0.4435], ["N", 0.1667, 0.3333, 0.4435], ["N", 0.3333, 0.6667, 0.4435], ["N", 0.3333, 0.1667, 0.4435], ["N", 0.5, 0.5, 0.4435], ["N", 0.6667, 0.8333, 0.4435], ["N", 0.5, 0.0, 0.4435], ["N", 0.6667, 0.3333, 0.4435], ["N", 0.8333, 0.6667, 0.4435], ["N", 0.8333, 0.1667, 0.4435], ["Ga", 0.0, 0.5, 0.3992], ["Ga", 0.1667, 0.8333, 0.3992], ["Ga", 0.0, 0.0, 0.3992], ["Ga", 0.1667, 0.3333, 0.3992], ["Ga", 0.3333, 0.6667, 0.3992], ["Ga", 0.3333, 0.1667, 0.3992], ["Ga", 0.5, 0.5, 0.3992], ["Ga", 0.6667, 0.8333, 0.3992], ["Ga", 0.5, 0.0, 0.3992], ["Ga", 0.6667, 0.3333, 0.3992], ["Ga", 0.8333, 0.6667, 0.3992], ["Ga", 0.8333, 0.1667, 0.3992], ["N", 0.1667, 0.6667, 0.3848], ["N", 0.3333, 1.0, 0.3848], ["N", 0.1667, 0.1667, 0.3848], ["N", 0.3333, 0.5, 0.3848], ["N", 0.5, 0.8333, 0.3848], ["N", 0.5, 0.3333, 0.3848], ["N", 0.6667, 0.6667, 0.3848], ["N", 0.8333, 1.0, 0.3848], ["N", 0.6667, 0.1667, 0.3848], ["N", 0.8333, 0.5, 0.3848], ["N", 0.0, 0.8333, 0.3848], ["N", 1.0, 0.3333, 0.3848], ["H", 0.3333, 1.0, 0.3617], ["H", 0.1667, 0.1667, 0.3617], ["H", 0.3333, 0.5, 0.3617], ["H", 0.5, 0.8333, 0.3617], ["H", 0.6667, 0.6667, 0.3617], ["H", 0.6667, 0.1667, 0.3617], ["H", 0.8333, 0.5, 0.3617], ["H", 0.0, 0.8333, 0.3617], ["H", 1.0, 0.3333, 0.3617], ["Ga", 0.0027, 0.5026, 0.0007], ["Ga", 0.1715, 0.836, 0.9986], ["Ga", 0.9969, 0.9968, 0.0006], ["Ga", 0.1712, 0.3377, 0.9997], ["Ga", 0.3365, 0.6698, 0.0025], ["Ga", 0.3329, 0.1671, 0.0009], ["Ga", 0.496, 0.5019, 0.0002], ["Ga", 0.668, 0.8352, 0.002], ["Ga", 0.5044, 0.0057, 0.9998], ["Ga", 0.6714, 0.337, 0.9992], ["Ga", 0.833, 0.6684, 0.0011], ["Ga", 0.835, 0.1633, 0.001], ["N", 0.1674, 0.6695, 0.0151], ["N", 0.3358, 0.0015, 0.0144], ["N", 0.1657, 0.1673, 0.0145], ["N", 0.3326, 0.5014, 0.0158], ["N", 0.5025, 0.8393, 0.0148], ["N", 0.5023, 0.3354, 0.013], ["N", 0.6652, 0.6652, 0.0152], ["N", 0.8348, 0.9996, 0.0163], ["N", 0.6703, 0.1709, 0.0145], ["N", 0.8351, 0.5022, 0.0144], ["N", 0.003, 0.8326, 0.0144], ["N", 0.0018, 0.3342, 0.0135], ["Ga", 0.1665, 0.6675, 0.0588], ["Ga", 0.3334, 0.9996, 0.0585], ["Ga", 0.1663, 0.1667, 0.0585], ["Ga", 0.3331, 0.4997, 0.0593], ["Ga", 0.5006, 0.8347, 0.059], ["Ga", 0.5007, 0.3338, 0.0581], ["Ga", 0.6665, 0.6662, 0.0589], ["Ga", 0.8339, 0.0, 0.0595], ["Ga", 0.667, 0.1672, 0.0585], ["Ga", 0.8335, 0.5002, 0.0586], ["Ga", 0.0009, 0.8334, 0.0585], ["Ga", 0.0006, 0.3334, 0.0583], ["N", 0.0, 0.5, 0.0731], ["N", 0.1667, 0.8333, 0.0731], ["N", 0.0, 0.0, 0.0731], ["N", 0.1667, 0.3333, 0.0731], ["N", 0.3333, 0.6667, 0.0731], ["N", 0.3333, 0.1667, 0.0731], ["N", 0.5, 0.5, 0.0731], ["N", 0.6667, 0.8333, 0.0731], ["N", 0.5, 0.0, 0.0731], ["N", 0.6667, 0.3333, 0.0731], ["N", 0.8333, 0.6667, 0.0731], ["N", 0.8333, 0.1667, 0.0731], ["Ga", 0.0, 0.5, 0.1174], ["Ga", 0.1667, 0.8333, 0.1174], ["Ga", 0.0, 0.0, 0.1174], ["Ga", 0.1667, 0.3333, 0.1174], ["Ga", 0.3333, 0.6667, 0.1174], ["Ga", 0.3333, 0.1667, 0.1174], ["Ga", 0.5, 0.5, 0.1174], ["Ga", 0.6667, 0.8333, 0.1174], ["Ga", 0.5, 0.0, 0.1174], ["Ga", 0.6667, 0.3333, 0.1174], ["Ga", 0.8333, 0.6667, 0.1174], ["Ga", 0.8333, 0.1667, 0.1174], ["N", 0.1667, 0.6667, 0.1318], ["N", 0.3333, 1.0, 0.1318], ["N", 0.1667, 0.1667, 0.1318], ["N", 0.3333, 0.5, 0.1318], ["N", 0.5, 0.8333, 0.1318], ["N", 0.5, 0.3333, 0.1318], ["N", 0.6667, 0.6667, 0.1318], ["N", 0.8333, 1.0, 0.1318], ["N", 0.6667, 0.1667, 0.1318], ["N", 0.8333, 0.5, 0.1318], ["N", 0.0, 0.8333, 0.1318], ["N", 1.0, 0.3333, 0.1318], ["Ga", 0.1667, 0.6667, 0.1761], ["Ga", 0.3333, 1.0, 0.1761], ["Ga", 0.1667, 0.1667, 0.1761], ["Ga", 0.3333, 0.5, 0.1761], ["Ga", 0.5, 0.8333, 0.1761], ["Ga", 0.5, 0.3333, 0.1761], ["Ga", 0.6667, 0.6667, 0.1761], ["Ga", 0.8333, 1.0, 0.1761], ["Ga", 0.6667, 0.1667, 0.1761], ["Ga", 0.8333, 0.5, 0.1761], ["Ga", 0.0, 0.8333, 0.1761], ["Ga", 1.0, 0.3333, 0.1761], ["N", 0.0, 0.5, 0.1905], ["N", 0.1667, 0.8333, 0.1905], ["N", 0.0, 0.0, 0.1905], ["N", 0.1667, 0.3333, 0.1905], ["N", 0.3333, 0.6667, 0.1905], ["N", 0.3333, 0.1667, 0.1905], ["N", 0.5, 0.5, 0.1905], ["N", 0.6667, 0.8333, 0.1905], ["N", 0.5, 0.0, 0.1905], ["N", 0.6667, 0.3333, 0.1905], ["N", 0.8333, 0.6667, 0.1905], ["N", 0.8333, 0.1667, 0.1905], ["Ga", 0.0, 0.5, 0.2347], ["Ga", 0.1667, 0.8333, 0.2347], ["Ga", 0.0, 0.0, 0.2347], ["Ga", 0.1667, 0.3333, 0.2347], ["Ga", 0.3333, 0.6667, 0.2347], ["Ga", 0.3333, 0.1667, 0.2347], ["Ga", 0.5, 0.5, 0.2347], ["Ga", 0.6667, 0.8333, 0.2347], ["Ga", 0.5, 0.0, 0.2347], ["Ga", 0.6667, 0.3333, 0.2347], ["Ga", 0.8333, 0.6667, 0.2347], ["Ga", 0.8333, 0.1667, 0.2347], ["N", 0.1667, 0.6667, 0.2492], ["N", 0.3333, 1.0, 0.2492], ["N", 0.1667, 0.1667, 0.2492], ["N", 0.3333, 0.5, 0.2492], ["N", 0.5, 0.8333, 0.2492], ["N", 0.5, 0.3333, 0.2492], ["N", 0.6667, 0.6667, 0.2492], ["N", 0.8333, 1.0, 0.2492], ["N", 0.6667, 0.1667, 0.2492], ["N", 0.8333, 0.5, 0.2492], ["N", 0.0, 0.8333, 0.2492], ["N", 1.0, 0.3333, 0.2492], ["H", 0.3333, 1.0, 0.2723], ["H", 0.1667, 0.1667, 0.2723], ["H", 0.3333, 0.5, 0.2723], ["H", 0.5, 0.8333, 0.2723], ["H", 0.6667, 0.6667, 0.2723], ["H", 0.6667, 0.1667, 0.2723], ["H", 0.8333, 0.5, 0.2723], ["H", 0.0, 0.8333, 0.2723], ["H", 1.0, 0.3333, 0.2723], ["O", 0.0686, 0.2726, 0.8625], ["Hf", 0.1542, 0.1499, 0.7023], ["Hf", 0.9925, 0.7518, 0.8723], ["Hf", 0.5027, 0.9543, 0.883], ["Hf", 0.9824, 0.8072, 0.7055], ["O", 0.3409, 0.208, 0.6758], ["O", 0.2308, 0.6565, 0.732], ["O", 0.5711, 0.5323, 0.909], ["O", 0.8341, 0.1912, 0.7929], ["O", 0.0678, 0.9355, 0.8461], ["O", 0.1646, 0.3369, 0.6781], ["Hf", 0.784, 0.9913, 0.7056], ["O", 0.7061, 0.343, 0.957], ["O", 0.4222, 0.082, 0.9008], ["Hf", 0.5702, 0.9297, 0.7632], ["Ga", 0.0057, 0.8309, 0.9409], ["Ga", 0.2941, 0.8923, 0.8094], ["O", 0.3824, 0.8156, 0.7881], ["O", 0.133, 0.9849, 0.7236], ["Hf", 0.0106, 0.2378, 0.8184], ["O", 0.3329, 0.2368, 0.7324], ["O", 0.6757, 0.8294, 0.961], ["O", 0.7019, 0.5398, 0.7209], ["O", 0.3119, 0.1532, 0.9587], ["N", 0.2263, 0.9882, 0.7851], ["Ga", 0.4522, 0.3541, 0.8285], ["O", 0.3946, 0.5797, 0.7781], ["O", 0.328, 0.672, 0.9617], ["O", 0.5539, 0.1075, 0.787], ["O", 0.9796, 0.1359, 0.7236], ["O", 0.8919, 0.3323, 0.8417], ["Hf", 0.0852, 0.0989, 0.8762], ["O", 0.8229, 0.8384, 0.7213], ["Hf", 0.2397, 0.6119, 0.7768], ["O", 0.66, 0.0961, 0.8503], ["N", 0.9739, 0.6896, 0.7425], ["O", 0.4882, 0.526, 0.9591], ["O", 0.1262, 0.6765, 0.8636], ["O", 0.6716, 0.8323, 0.6736], ["O", 0.7381, 0.0874, 0.739], ["Ga", 0.1477, 0.1559, 0.9449], ["O", 0.881, 0.7642, 0.7968], ["Hf", 0.5132, 0.3584, 0.7028], ["Ga", 0.6753, 0.9358, 0.8355], ["Ga", 0.6619, 0.6674, 0.9417], ["N", 0.2818, 0.1993, 0.8455], ["O", 0.0425, 0.4328, 0.788], ["O", 0.8107, 0.127, 0.96], ["Hf", 0.8559, 0.19, 0.8796], ["O", 0.4341, 0.3032, 0.7872], ["N", 0.9888, 0.9877, 0.9574], ["Hf", 0.8124, 0.4908, 0.7476], ["Hf", 0.0248, 0.5385, 0.8281], ["O", 0.8766, 0.5726, 0.8464], ["O", 0.6777, 0.0463, 0.9079], ["Ga", 0.3889, 0.126, 0.8619], ["N", 0.8695, 0.0391, 0.8475], ["N", 0.5286, 0.7975, 0.8613], ["O", 0.9568, 0.6459, 0.9128], ["O", 0.8255, 0.3188, 0.9093], ["Ga", 0.904, 0.9079, 0.8238], ["Hf", 0.3406, 0.3968, 0.7615], ["Ga", 0.8597, 0.4743, 0.9332], ["Hf", 0.3295, 0.8323, 0.701], ["N", 0.905, 0.3862, 0.7273], ["O", 0.5444, 0.5166, 0.6721], ["O", 0.0038, 0.0043, 0.6748], ["O", 0.9872, 0.4668, 0.6732], ["O", 0.5922, 0.2845, 0.7359], ["O", 0.299, 0.6497, 0.6768], ["O", 0.2383, 0.2361, 0.9076], ["Hf", 0.6972, 0.2459, 0.816], ["O", 0.5787, 0.8202, 0.7273], ["O", 0.1968, 0.2968, 0.7964], ["O", 0.1187, 0.712, 0.8], ["O", 0.5107, 0.0475, 0.9578], ["O", 0.8093, 0.1546, 0.6754], ["O", 0.8381, 0.6931, 0.6742], ["Hf", 0.6142, 0.6677, 0.8742], ["O", 0.8278, 0.674, 0.9583], ["O", 0.3944, 0.5196, 0.8753], ["O", 0.8051, 0.7487, 0.8532], ["O", 0.1614, 0.8201, 0.6789], ["Ga", 0.3432, 0.0196, 0.9404], ["O", 0.5569, 0.2681, 0.8425], ["Hf", 0.3066, 0.6378, 0.8687], ["O", 0.4736, 0.9579, 0.6742], ["Ga", 0.8191, 0.9742, 0.9366], ["O", 0.1982, 0.3346, 0.958], ["O", 0.5849, 0.5385, 0.8327], ["O", 0.4631, 0.5023, 0.7251], ["Ga", 0.6936, 0.1751, 0.9399], ["O", 0.0141, 0.5219, 0.9584], ["Ga", 0.1959, 0.12, 0.8063], ["Hf", 0.6352, 0.6747, 0.7049], ["O", 0.0593, 0.921, 0.9022], ["O", 0.6645, 0.8926, 0.7962], ["O", 0.3692, 0.9566, 0.847], ["Ga", 0.8138, 0.317, 0.6899], ["O", 0.6618, 0.3259, 0.6752], ["O", 0.7702, 0.4476, 0.7941], ["O", 0.1633, 0.3868, 0.7402], ["O", 0.2181, 0.5232, 0.9087], ["Ga", 0.7657, 0.6002, 0.8191], ["Hf", 0.4221, 0.1336, 0.7575], ["Hf", 0.1931, 0.6655, 0.9351], ["O", 0.3394, 0.7943, 0.9025], ["Ga", 0.0505, 0.8135, 0.7745], ["O", 0.4142, 0.9668, 0.7367], ["Hf", 0.9389, 0.2551, 0.7525], ["Hf", 0.1437, 0.4865, 0.7017], ["N", 0.1819, 0.845, 0.954], ["Hf", 0.3491, 0.4434, 0.9204], ["O", 0.9466, 0.1091, 0.9076], ["O", 0.0063, 0.0611, 0.7981], ["O", 0.7379, 0.8015, 0.909], ["O", 0.2219, 0.5626, 0.8285]]}, "structure_after_r2scan": {"lattice_angstrom": [[9.567, 5.524, 0.0], [-9.567, 5.524, 0.0], [0.0, 0.0, 44.256]], "sites_fractional": [["Ga", 0.9991, 0.4994, 0.6318], ["Ga", 0.1647, 0.8324, 0.6346], ["Ga", 0.9972, 0.9992, 0.6331], ["Ga", 0.1667, 0.3338, 0.6352], ["Ga", 0.3321, 0.6661, 0.634], ["Ga", 0.3352, 0.1711, 0.6339], ["Ga", 0.5043, 0.5031, 0.6323], ["Ga", 0.6665, 0.8323, 0.6327], ["Ga", 0.4986, 0.9975, 0.6338], ["Ga", 0.6646, 0.3333, 0.633], ["Ga", 0.8318, 0.6687, 0.6338], ["Ga", 0.8316, 0.164, 0.6329], ["N", 0.1662, 0.6674, 0.6192], ["N", 0.3313, 0.0012, 0.6203], ["N", 0.1663, 0.1681, 0.6199], ["N", 0.3333, 0.4997, 0.6202], ["N", 0.4983, 0.8304, 0.6191], ["N", 0.5007, 0.3343, 0.6186], ["N", 0.6681, 0.6688, 0.6178], ["N", 0.8322, 0.9999, 0.6186], ["N", 0.6649, 0.1656, 0.6194], ["N", 0.8322, 0.5007, 0.6194], ["N", 0.0017, 0.835, 0.6193], ["N", 0.0, 0.331, 0.6191], ["Ga", 0.167, 0.6674, 0.5752], ["Ga", 0.3328, 0.0002, 0.5759], ["Ga", 0.1668, 0.1673, 0.5757], ["Ga", 0.3331, 0.4999, 0.5757], ["Ga", 0.4997, 0.8327, 0.5753], ["Ga", 0.5001, 0.3333, 0.5749], ["Ga", 0.6672, 0.6672, 0.5747], ["Ga", 0.8332, 0.9999, 0.5749], ["Ga", 0.6662, 0.1664, 0.5753], ["Ga", 0.8329, 0.5004, 0.5753], ["Ga", 0.0005, 0.8335, 0.5755], ["Ga", 0.0004, 0.3326, 0.5752], ["N", 0.0, 0.5, 0.5608], ["N", 0.1667, 0.8333, 0.5608], ["N", 0.0, 0.0, 0.5608], ["N", 0.1667, 0.3333, 0.5608], ["N", 0.3333, 0.6667, 0.5608], ["N", 0.3333, 0.1667, 0.5608], ["N", 0.5, 0.5, 0.5608], ["N", 0.6667, 0.8333, 0.5608], ["N", 0.5, 0.0, 0.5608], ["N", 0.6667, 0.3333, 0.5608], ["N", 0.8333, 0.6667, 0.5608], ["N", 0.8333, 0.1667, 0.5608], ["Ga", 0.0, 0.5, 0.5166], ["Ga", 0.1667, 0.8333, 0.5166], ["Ga", 0.0, 0.0, 0.5166], ["Ga", 0.1667, 0.3333, 0.5166], ["Ga", 0.3333, 0.6667, 0.5166], ["Ga", 0.3333, 0.1667, 0.5166], ["Ga", 0.5, 0.5, 0.5166], ["Ga", 0.6667, 0.8333, 0.5166], ["Ga", 0.5, 0.0, 0.5166], ["Ga", 0.6667, 0.3333, 0.5166], ["Ga", 0.8333, 0.6667, 0.5166], ["Ga", 0.8333, 0.1667, 0.5166], ["N", 0.1667, 0.6667, 0.5021], ["N", 0.3333, 1.0, 0.5021], ["N", 0.1667, 0.1667, 0.5021], ["N", 0.3333, 0.5, 0.5021], ["N", 0.5, 0.8333, 0.5021], ["N", 0.5, 0.3333, 0.5021], ["N", 0.6667, 0.6667, 0.5021], ["N", 0.8333, 1.0, 0.5021], ["N", 0.6667, 0.1667, 0.5021], ["N", 0.8333, 0.5, 0.5021], ["N", 0.0, 0.8333, 0.5021], ["N", 1.0, 0.3333, 0.5021], ["Ga", 0.1667, 0.6667, 0.4579], ["Ga", 0.3333, 1.0, 0.4579], ["Ga", 0.1667, 0.1667, 0.4579], ["Ga", 0.3333, 0.5, 0.4579], ["Ga", 0.5, 0.8333, 0.4579], ["Ga", 0.5, 0.3333, 0.4579], ["Ga", 0.6667, 0.6667, 0.4579], ["Ga", 0.8333, 1.0, 0.4579], ["Ga", 0.6667, 0.1667, 0.4579], ["Ga", 0.8333, 0.5, 0.4579], ["Ga", 0.0, 0.8333, 0.4579], ["Ga", 1.0, 0.3333, 0.4579], ["N", 0.0, 0.5, 0.4435], ["N", 0.1667, 0.8333, 0.4435], ["N", 0.0, 0.0, 0.4435], ["N", 0.1667, 0.3333, 0.4435], ["N", 0.3333, 0.6667, 0.4435], ["N", 0.3333, 0.1667, 0.4435], ["N", 0.5, 0.5, 0.4435], ["N", 0.6667, 0.8333, 0.4435], ["N", 0.5, 0.0, 0.4435], ["N", 0.6667, 0.3333, 0.4435], ["N", 0.8333, 0.6667, 0.4435], ["N", 0.8333, 0.1667, 0.4435], ["Ga", 0.0, 0.5, 0.3992], ["Ga", 0.1667, 0.8333, 0.3992], ["Ga", 0.0, 0.0, 0.3992], ["Ga", 0.1667, 0.3333, 0.3992], ["Ga", 0.3333, 0.6667, 0.3992], ["Ga", 0.3333, 0.1667, 0.3992], ["Ga", 0.5, 0.5, 0.3992], ["Ga", 0.6667, 0.8333, 0.3992], ["Ga", 0.5, 0.0, 0.3992], ["Ga", 0.6667, 0.3333, 0.3992], ["Ga", 0.8333, 0.6667, 0.3992], ["Ga", 0.8333, 0.1667, 0.3992], ["N", 0.1667, 0.6667, 0.3848], ["N", 0.3333, 1.0, 0.3848], ["N", 0.1667, 0.1667, 0.3848], ["N", 0.3333, 0.5, 0.3848], ["N", 0.5, 0.8333, 0.3848], ["N", 0.5, 0.3333, 0.3848], ["N", 0.6667, 0.6667, 0.3848], ["N", 0.8333, 1.0, 0.3848], ["N", 0.6667, 0.1667, 0.3848], ["N", 0.8333, 0.5, 0.3848], ["N", 0.0, 0.8333, 0.3848], ["N", 1.0, 0.3333, 0.3848], ["H", 0.3333, 1.0, 0.3617], ["H", 0.1667, 0.1667, 0.3617], ["H", 0.3333, 0.5, 0.3617], ["H", 0.5, 0.8333, 0.3617], ["H", 0.6667, 0.6667, 0.3617], ["H", 0.6667, 0.1667, 0.3617], ["H", 0.8333, 0.5, 0.3617], ["H", 0.0, 0.8333, 0.3617], ["H", 1.0, 0.3333, 0.3617], ["Ga", 0.002, 0.5006, 0.0007], ["Ga", 0.1708, 0.8338, 0.9985], ["Ga", 0.9958, 0.995, 0.0007], ["Ga", 0.1706, 0.3358, 0.9997], ["Ga", 0.3354, 0.6682, 0.0026], ["Ga", 0.3321, 0.1652, 0.0007], ["Ga", 0.4952, 0.5004, 0.0004], ["Ga", 0.6668, 0.8336, 0.002], ["Ga", 0.5032, 0.0041, 0.9998], ["Ga", 0.6709, 0.3351, 0.9991], ["Ga", 0.832, 0.6669, 0.0014], ["Ga", 0.8336, 0.1613, 0.0008], ["N", 0.1663, 0.6675, 0.0152], ["N", 0.335, 1.0, 0.0145], ["N", 0.1654, 0.1657, 0.0146], ["N", 0.3317, 0.4999, 0.0159], ["N", 0.5017, 0.838, 0.0149], ["N", 0.5017, 0.3337, 0.0129], ["N", 0.6644, 0.6639, 0.0154], ["N", 0.8338, 0.998, 0.0163], ["N", 0.6693, 0.1691, 0.0145], ["N", 0.8346, 0.5006, 0.0144], ["N", 0.0025, 0.8311, 0.0145], ["N", 0.001, 0.3321, 0.0135], ["Ga", 0.1663, 0.6673, 0.0588], ["Ga", 0.3333, 0.9994, 0.0585], ["Ga", 0.1662, 0.1666, 0.0585], ["Ga", 0.3329, 0.4996, 0.0593], ["Ga", 0.5005, 0.8347, 0.0589], ["Ga", 0.5006, 0.3335, 0.058], ["Ga", 0.6663, 0.6662, 0.059], ["Ga", 0.8337, 0.9999, 0.0594], ["Ga", 0.6668, 0.1669, 0.0585], ["Ga", 0.8334, 0.5, 0.0586], ["Ga", 0.0009, 0.8332, 0.0585], ["Ga", 0.0005, 0.3331, 0.0582], ["N", 0.0, 0.5, 0.0731], ["N", 0.1667, 0.8333, 0.0731], ["N", 0.0, 0.0, 0.0731], ["N", 0.1667, 0.3333, 0.0731], ["N", 0.3333, 0.6667, 0.0731], ["N", 0.3333, 0.1667, 0.0731], ["N", 0.5, 0.5, 0.0731], ["N", 0.6667, 0.8333, 0.0731], ["N", 0.5, 0.0, 0.0731], ["N", 0.6667, 0.3333, 0.0731], ["N", 0.8333, 0.6667, 0.0731], ["N", 0.8333, 0.1667, 0.0731], ["Ga", 0.0, 0.5, 0.1174], ["Ga", 0.1667, 0.8333, 0.1174], ["Ga", 0.0, 0.0, 0.1174], ["Ga", 0.1667, 0.3333, 0.1174], ["Ga", 0.3333, 0.6667, 0.1174], ["Ga", 0.3333, 0.1667, 0.1174], ["Ga", 0.5, 0.5, 0.1174], ["Ga", 0.6667, 0.8333, 0.1174], ["Ga", 0.5, 0.0, 0.1174], ["Ga", 0.6667, 0.3333, 0.1174], ["Ga", 0.8333, 0.6667, 0.1174], ["Ga", 0.8333, 0.1667, 0.1174], ["N", 0.1667, 0.6667, 0.1318], ["N", 0.3333, 1.0, 0.1318], ["N", 0.1667, 0.1667, 0.1318], ["N", 0.3333, 0.5, 0.1318], ["N", 0.5, 0.8333, 0.1318], ["N", 0.5, 0.3333, 0.1318], ["N", 0.6667, 0.6667, 0.1318], ["N", 0.8333, 1.0, 0.1318], ["N", 0.6667, 0.1667, 0.1318], ["N", 0.8333, 0.5, 0.1318], ["N", 0.0, 0.8333, 0.1318], ["N", 1.0, 0.3333, 0.1318], ["Ga", 0.1667, 0.6667, 0.1761], ["Ga", 0.3333, 1.0, 0.1761], ["Ga", 0.1667, 0.1667, 0.1761], ["Ga", 0.3333, 0.5, 0.1761], ["Ga", 0.5, 0.8333, 0.1761], ["Ga", 0.5, 0.3333, 0.1761], ["Ga", 0.6667, 0.6667, 0.1761], ["Ga", 0.8333, 1.0, 0.1761], ["Ga", 0.6667, 0.1667, 0.1761], ["Ga", 0.8333, 0.5, 0.1761], ["Ga", 0.0, 0.8333, 0.1761], ["Ga", 1.0, 0.3333, 0.1761], ["N", 0.0, 0.5, 0.1905], ["N", 0.1667, 0.8333, 0.1905], ["N", 0.0, 0.0, 0.1905], ["N", 0.1667, 0.3333, 0.1905], ["N", 0.3333, 0.6667, 0.1905], ["N", 0.3333, 0.1667, 0.1905], ["N", 0.5, 0.5, 0.1905], ["N", 0.6667, 0.8333, 0.1905], ["N", 0.5, 0.0, 0.1905], ["N", 0.6667, 0.3333, 0.1905], ["N", 0.8333, 0.6667, 0.1905], ["N", 0.8333, 0.1667, 0.1905], ["Ga", 0.0, 0.5, 0.2347], ["Ga", 0.1667, 0.8333, 0.2347], ["Ga", 0.0, 0.0, 0.2347], ["Ga", 0.1667, 0.3333, 0.2347], ["Ga", 0.3333, 0.6667, 0.2347], ["Ga", 0.3333, 0.1667, 0.2347], ["Ga", 0.5, 0.5, 0.2347], ["Ga", 0.6667, 0.8333, 0.2347], ["Ga", 0.5, 0.0, 0.2347], ["Ga", 0.6667, 0.3333, 0.2347], ["Ga", 0.8333, 0.6667, 0.2347], ["Ga", 0.8333, 0.1667, 0.2347], ["N", 0.1667, 0.6667, 0.2492], ["N", 0.3333, 1.0, 0.2492], ["N", 0.1667, 0.1667, 0.2492], ["N", 0.3333, 0.5, 0.2492], ["N", 0.5, 0.8333, 0.2492], ["N", 0.5, 0.3333, 0.2492], ["N", 0.6667, 0.6667, 0.2492], ["N", 0.8333, 1.0, 0.2492], ["N", 0.6667, 0.1667, 0.2492], ["N", 0.8333, 0.5, 0.2492], ["N", 0.0, 0.8333, 0.2492], ["N", 1.0, 0.3333, 0.2492], ["H", 0.3333, 1.0, 0.2723], ["H", 0.1667, 0.1667, 0.2723], ["H", 0.3333, 0.5, 0.2723], ["H", 0.5, 0.8333, 0.2723], ["H", 0.6667, 0.6667, 0.2723], ["H", 0.6667, 0.1667, 0.2723], ["H", 0.8333, 0.5, 0.2723], ["H", 0.0, 0.8333, 0.2723], ["H", 1.0, 0.3333, 0.2723], ["O", 0.0615, 0.257, 0.8622], ["Hf", 0.1585, 0.1478, 0.7014], ["Hf", 0.9918, 0.738, 0.8728], ["Hf", 0.4981, 0.944, 0.8827], ["Hf", 0.9815, 0.7988, 0.7062], ["O", 0.3434, 0.2094, 0.6751], ["O", 0.2337, 0.6625, 0.7309], ["O", 0.5699, 0.5237, 0.9096], ["O", 0.8326, 0.1864, 0.7925], ["O", 0.0666, 0.9203, 0.8473], ["O", 0.1685, 0.3405, 0.678], ["Hf", 0.8004, 0.9959, 0.7051], ["O", 0.7062, 0.3372, 0.9572], ["O", 0.4124, 0.0684, 0.9002], ["Hf", 0.5737, 0.9302, 0.7615], ["Ga", 0.0028, 0.8257, 0.9414], ["Ga", 0.2946, 0.8855, 0.8082], ["O", 0.3813, 0.8115, 0.7857], ["O", 0.1421, 0.98, 0.7201], ["Hf", 0.9969, 0.2125, 0.8185], ["O", 0.3315, 0.2352, 0.732], ["O", 0.6731, 0.8247, 0.9612], ["O", 0.7061, 0.5396, 0.7201], ["O", 0.3088, 0.1474, 0.9587], ["N", 0.2246, 0.9804, 0.7842], ["Ga", 0.4461, 0.3445, 0.8296], ["O", 0.3884, 0.5709, 0.78], ["O", 0.3255, 0.6705, 0.962], ["O", 0.5513, 0.1045, 0.7865], ["O", 0.9946, 0.1429, 0.725], ["O", 0.8891, 0.3197, 0.8416], ["Hf", 0.0815, 0.0862, 0.8765], ["O", 0.8298, 0.839, 0.7217], ["Hf", 0.2365, 0.6081, 0.7752], ["O", 0.6565, 0.0852, 0.8502], ["N", 0.9737, 0.683, 0.743], ["O", 0.4859, 0.5225, 0.9594], ["O", 0.1236, 0.6604, 0.8651], ["O", 0.678, 0.836, 0.6739], ["O", 0.7475, 0.0867, 0.7384], ["Ga", 0.1442, 0.1501, 0.9448], ["O", 0.8757, 0.7481, 0.7979], ["Hf", 0.5146, 0.3596, 0.7032], ["Ga", 0.6685, 0.9226, 0.8349], ["Ga", 0.6597, 0.6625, 0.9418], ["N", 0.2728, 0.1872, 0.8448], ["O", 0.0353, 0.4371, 0.7864], ["O", 0.8067, 0.1212, 0.9601], ["Hf", 0.8515, 0.1802, 0.8795], ["O", 0.4179, 0.2919, 0.7882], ["N", 0.9865, 0.9838, 0.9576], ["Hf", 0.8078, 0.4839, 0.748], ["Hf", 0.0257, 0.5266, 0.8281], ["O", 0.8768, 0.5605, 0.8465], ["O", 0.6715, 0.0364, 0.9081], ["Ga", 0.3793, 0.1116, 0.8609], ["N", 0.8616, 0.0215, 0.8476], ["N", 0.5237, 0.7855, 0.8611], ["O", 0.9545, 0.6361, 0.9136], ["O", 0.8211, 0.3086, 0.9092], ["Ga", 0.902, 0.8905, 0.8256], ["Hf", 0.337, 0.3947, 0.7614], ["Ga", 0.8592, 0.4639, 0.9331], ["Hf", 0.3259, 0.835, 0.7001], ["N", 0.9025, 0.3834, 0.7273], ["O", 0.5415, 0.5179, 0.6727], ["O", 0.9946, 0.0118, 0.6748], ["O", 0.9883, 0.4688, 0.6731], ["O", 0.5908, 0.286, 0.7368], ["O", 0.3008, 0.6535, 0.6761], ["O", 0.2341, 0.226, 0.9074], ["Hf", 0.6925, 0.236, 0.8164], ["O", 0.583, 0.8157, 0.7275], ["O", 0.1719, 0.2786, 0.7922], ["O", 0.1205, 0.7064, 0.8011], ["O", 0.5069, 0.0435, 0.9578], ["O", 0.8151, 0.157, 0.6752], ["O", 0.8391, 0.6937, 0.674], ["Hf", 0.6117, 0.6578, 0.8746], ["O", 0.8261, 0.6725, 0.9589], ["O", 0.3924, 0.5068, 0.8755], ["O", 0.8027, 0.7338, 0.8546], ["O", 0.1565, 0.8148, 0.6774], ["Ga", 0.3387, 0.013, 0.94], ["O", 0.5491, 0.2554, 0.8426], ["Hf", 0.3037, 0.6248, 0.8686], ["O", 0.471, 0.9609, 0.6737], ["Ga", 0.8161, 0.9678, 0.9367], ["O", 0.1971, 0.329, 0.9583], ["O", 0.5822, 0.5272, 0.8337], ["O", 0.4687, 0.5018, 0.7266], ["Ga", 0.6887, 0.1668, 0.9396], ["O", 0.0133, 0.5143, 0.9586], ["Ga", 0.1947, 0.1146, 0.8045], ["Hf", 0.6386, 0.6767, 0.7054], ["O", 0.0545, 0.9099, 0.9029], ["O", 0.6605, 0.891, 0.7952], ["O", 0.3669, 0.9461, 0.8462], ["Ga", 0.8149, 0.3164, 0.6899], ["O", 0.6626, 0.326, 0.6754], ["O", 0.7595, 0.4346, 0.7943], ["O", 0.1693, 0.4027, 0.7405], ["O", 0.219, 0.5142, 0.9096], ["Ga", 0.7616, 0.5843, 0.8199], ["Hf", 0.4186, 0.1283, 0.7572], ["Hf", 0.1912, 0.6586, 0.9347], ["O", 0.3372, 0.7842, 0.9025], ["Ga", 0.0468, 0.8022, 0.7759], ["O", 0.4189, 0.9696, 0.7354], ["Hf", 0.9461, 0.2601, 0.753], ["Hf", 0.1472, 0.491, 0.7009], ["N", 0.1791, 0.8391, 0.9542], ["Hf", 0.3479, 0.4335, 0.9206], ["O", 0.9426, 0.1002, 0.9077], ["O", 0.0012, 0.0399, 0.7994], ["O", 0.7339, 0.7944, 0.9092], ["O", 0.2205, 0.551, 0.8285]]}, "definitions": "The barrier for holes is the channel's valence edge less the insulator's, and that for electrons is the insulator's conduction edge less the channel's. By our own rule, the glass's valence edge passes over one filled level for every 20 anions, which in oxides usually puts it 0.2 to 0.7 eV under the highest, and with nitrogen can put it further. Its conduction edge passes over up to as many empty levels that are spread over fewer than ten atoms.", "run_times": ["r²SCAN and HSE06 on the channel's crystal (4 atoms): 11 s on 16 vCPUs (Intel Xeon).", "melt, quench and vibrations of the glass with PET-MAD, 6 runs (109 atoms): 2,004 to 2,450 s each on 4 vCPUs (AMD EPYC).", "r²SCAN relaxation of the glass in the DFT code, 6 runs (109 atoms): 331 to 1,352 s each on 16 vCPUs (Intel Xeon).", "levels of the glass in the DFT code, once with HSE06 and twice with dielectric-dependent PBE0, 6 runs (109 atoms): 667 to 1,414 s each on 16 vCPUs (Intel Xeon).", "melt and quench of the insulator on the channel with PET-MAD, 10 runs (285 atoms): 552 to 1,284 s each on 16 vCPUs (AMD EPYC, Intel Xeon).", "r²SCAN relaxation of the stack in the DFT code, 10 runs (375 atoms): 332 to 1,032 s each on 16 vCPUs (AMD EPYC, Intel Xeon)."]}